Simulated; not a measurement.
{"formula": "MnNi6Ir", "space_group": "P4/mmm", "property": "Bader charges", "method": {"name": "r²SCAN, with Bader's analysis of the density", "program": "our DFT code", "known_error": "In our tests on over 100 crystals, our DFT code's and VASP's mean charges of an element differed by 0.01 e in the median, and by about 0.3 e at most, in perchlorates, where our DFT code's match a calculation with all the electrons."}, "notes": ["A Bader charge is not an oxidation state: in a salt it's usually smaller, and in an alloy it also counts how the atoms share the space.", "Our own script averages the atoms' charges, and gives any maximum of the density on a bond between two like atoms of a non-metal or metalloid to those atoms.", "Electrons between the atoms, as in an electride, count as an atom's unless the density has a maximum there.", "The values leave out spin–orbit coupling.", "The remaining notes are on the crystal's structure and ground state.", "The magnetic orders were compared without spin–orbit coupling, which is strong on Ir, and can change which is lowest.", "r²SCAN can give a metal moments that are too large, or that the real one lacks, and can choose the wrong order."], "values": {"mean_charges_e": {"Mn": 0.69, "Ni": -0.03, "Ir": -0.54}, "mean_basin_volumes_Å3": {"Mn": 10.3, "Ni": 11.0, "Ir": 16.1}}, "structure": {"cell": {"a": 5.046, "c": 3.615}, "sites": [["Mn", "1a", 0, 0, 0], ["Ni", "2f", 0, 0.5, 0], ["Ni", "4k", 0.2512, 0.2512, 0.5], ["Ir", "1c", 0.5, 0.5, 0]], "relaxed_in": "r²SCAN", "starting_structure": "a calculated one from the Alexandria database"}, "ground_state": {"method": "r²SCAN", "program": "our DFT code", "energy_above_hull_meV_per_atom": 31, "magnetic_order": "ferromagnetic"}, "run_times": {"this_property": ["Our DFT code, r²SCAN single point with Bader charges (8 atoms, 882 k-points, spin-polarised): 2.1 min on 4 vCPUs (Intel Xeon)."]}}